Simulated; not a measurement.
{"formula": "Y4SbSe3", "space_group": "I4/mmm", "property": "orbital make-up of the electronic states", "method": {"name": "r²SCAN+rVV10, with Löwdin's projections of the states", "program": "our DFT code", "known_error": "In our tests on 61 crystals, our DFT code and VASP agreed within 0.05 eV on a centre and 1 point on a share nine times in ten, but another choice of orbitals often changes a share by 10 to 60% of itself, and typically moves a centre by 0.1 eV, or by 0.3 for an early metal's d and 0.7 for a metal's p."}, "notes": ["Our DFT code projects the states on free atoms' orbitals, made orthogonal by Löwdin's method, and our own script averages over energy, so counts and shares are approximate.", "A shell's centre is the mean energy of the middle 80% of its filled states, over all its element's atoms, and its marks are the means around their 10% and 90% points. Its count includes its share of the bonds, so a formally empty shell has one too.", "Energies are from the Fermi level, and states are counted down to −17 eV. A shell may have gaps between its marks, so its centre is a mean and needn't be a level. Weight in a distant band can pull a mark far out, and the centre too.", "Densities of states are of both spins, and are converged to about 5%, except beside narrow peaks and in dips. Those at the Fermi level are averaged over about 0.1 eV, so beside a steep edge they take in its tail.", "The rest of the states lies in shells that aren't named, such as most elements' outer s, or in no orbital, as between the atoms. Most metals' empty p shells aren't projected on, so their neighbours' counts and shares take in part of that weight.", "The d shell of Y is wide enough to take in part of the neighbours' states, so its weight in the filled states and at the Fermi level can be too high.", "These states are calculated without spin–orbit coupling, which would split Sb 5p and Se 4p."], "caution": "The crystal's structure or ground state is in some doubt; see the notes after the results.", "values": {"filled_shells": {"Y 4d": {"electrons_per_atom": 2.1, "centre_eV": null, "lower_mark_eV": null, "upper_mark_eV": -0.3}, "Sb 5s": {"electrons_per_atom": 1.4, "centre_eV": -10.42, "lower_mark_eV": -10.6, "upper_mark_eV": -9.4}, "Sb 5p": {"electrons_per_atom": 3.9, "centre_eV": -3.37, "lower_mark_eV": -5.1, "upper_mark_eV": -2.5}, "Se 4p": {"electrons_per_atom": 4.6, "centre_eV": -5.15, "lower_mark_eV": -6.1, "upper_mark_eV": -4.1}}, "states_at_the_fermi_level_per_eV_per_atom": 0.46, "mean_states_per_eV_per_atom_in_ranges_from_the_fermi_level": {"−1.5 to 0 eV": 0.24, "−0.3 to 0 eV": 0.39, "0 to 0.3 eV": 0.48, "0 to 1.5 eV": 0.69}, "shares_at_the_fermi_level_percent": {"Y 4d": 84, "Se 4p": 6, "Sb 5p": 3, "the rest": 7}, "states_at_the_fermi_level_per_eV_per_atom_of_its_element": {"Y 4d": 0.76, "Sb 5s": 0.007, "Sb 5p": 0.12, "Se 4p": 0.072}}, "structure": {"cell": {"a": 5.868, "c": 11.709}, "sites": [["Y", "4c", 0, 0.5, 0], ["Y", "4e", 0, 0, 0.2551], ["Sb", "2a", 0, 0, 0], ["Se", "2b", 0, 0, 0.5], ["Se", "4d", 0, 0.5, 0.25]], "relaxed_in": "r²SCAN+rVV10", "starting_structure": "a calculated one, made by putting other elements into a structure from the Materials Project or the Crystallography Open Database and relaxing it with the learned potential PET-OMat"}, "ground_state": {"method": "r²SCAN+rVV10", "program": "our DFT code", "energy_above_hull_meV_per_atom": 14, "magnetic_order": "none"}, "notes_on_the_results": {"notes": ["Part of Y 4d lies far down, among the s bands, which pull its lower mark down to −10.0 eV, and can pull its centre too, which comes out at −3.71 eV, so neither is given as a value.", "Within 1.5 eV of the Fermi level the density of states, per eV and atom and averaged over about 0.1 eV, is highest (1.00) at the upper end of that range. Within 1.5 eV of the Fermi level it is lowest (0.084) at the lower end of that range.", "The remaining notes are on the crystal's structure and ground state.", "Another structure of this formula, one from Alexandria in space group Cmmm, lies 6 meV per atom below the crystal."]}, "run_times": {"this_property": ["Our DFT code, r²SCAN+rVV10 single point with density of states (8 atoms, 7×7×7 k-mesh, 13×13×13 k-mesh for the density of states): 18 s on 16 vCPUs (AMD EPYC)."]}}